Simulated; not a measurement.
{"formula": "BiFePtO6", "space_group": "P-31c", "property": "magnetic moments under pressure", "method": {"name": "r²SCAN+U (U = 2.5 eV on Fe), from cells of slightly less and more volume with the shape and atoms relaxed, at 0 K", "program": "dft", "known_error": "In our tests of r²SCAN on three strongly magnetic metals, the net moment's fall with pressure was within 12% of the measured one in two of them, but three times too small in YFe₂, and in 29 crystals whose d ln m/d ln V was 1 or more, another meta-GGA found no magnetic order in half, and typically differed by a factor of two in the rest."}, "notes": ["The values leave out spin–orbit coupling.", "The remaining notes are on the crystal's structure and ground state.", "r²SCAN+U can choose the wrong magnetic order, or give one to a crystal that really has none."], "caution": "The crystal's structure or ground state is in some doubt; see the notes after the results.", "structure": {"cell": {"a": 5.145, "c": 9.208}, "sites": [["Bi", "2b", 0, 0, 0], ["Fe", "2c", "1/3", "2/3", 0.25], ["Pt", "2d", "2/3", "1/3", 0.25], ["O", "12i", -0.001, 0.3517, 0.6323]], "relaxed_in": "r²SCAN+U (U = 2.5 eV on Fe)", "starting_structure": "a calculated one from the Alexandria database"}, "values": {"log_moment_slope_with_log_volume": -0.05, "hydrostatic_bulk_modulus_GPa": 137}, "ground_state": {"method": "r²SCAN+U", "program": "dft", "energy_above_hull_meV_per_atom": 74, "magnetic_order": "antiferromagnetic"}, "notes_on_the_results": {"notes": ["With 2% less and more volume (steps of 0.02 in ln V), and the shape and atoms relaxed, in the same magnetic order, the pressure changes by +2.88 and −2.60 GPa, which is a bulk modulus of 137 GPa. Each 1% of volume changes a by 0.21% and c by 0.57%.", "The integral of the spin density's size, which is 0.53 μB per atom, changes by +0.19% when squeezed and by −0.03% when stretched, so d ln m/d ln V is −0.05.", "The remaining notes are on the crystal's structure and ground state.", "The crystal comes out as a metal with its U, which suits insulators: a U favours moments, and an order of charges or orbitals that would open a gap can be missed."]}, "run_times": {"this_property": ["r²SCAN+U relaxation in a fixed cell, 7 runs (36 atoms, 224 k-points, spin-polarised): from 2.4 min to 3.7 min (both of those: 4 steps) on 16 vCPUs (AMD EPYC), summing to 19 min."]}}